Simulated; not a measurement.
{"material": "amorphous SiO₂/largely crystalline HfO₂ with an oxide layer of 75% Cs and 25% Pb", "family": "dipole layers between amorphous silica and largely crystalline hafnia", "design": {"dopant": "Cs", "codopant": "Pb", "share": 25}, "added_cations_1e14_per_cm2": {"Cs": 5.44, "Pb": 1.81}, "method": "Learned potentials made this structure. NEP89 quenched the two films, and PET-MAD relaxed them, and then, with every mass set to 25 u, melted the middle of the stack at 5000 K, held it at 3200 K for 4.5 ps, cooled it to 1400 K in 9 ps and then to 100 K, and relaxed it. r²SCAN at 500 eV (PAW, Γ point, dipole correction) then relaxed it for up to 12 steps, towards 0.12 eV/Å. Atoms tagged 0 stayed where the potentials put them, and those tagged 2 moved as one body. The undoped stacks' and crystalline oxides' values were calculated beforehand in the DFT code, with the same PAW files. A threshold shift is the vacuum step of a blank, which is the same stack with a layer of HfO₂, less this stack's.", "check_against_measurements": "This method missed its check: for six elements, differences between mean shifts were 0.32 V off, where 0.25 was allowed and predicting no change gives 0.44. That supports a large change's direction, and not its size. The other quantities are unchecked. No measured shift was compared for Cs. No measured shift was compared for Pb.", "limits": "There is no silicon channel, gate metal or fixed charge, and the layer was put at the interface by hand. The potentials have no explicit long-range electrostatics. PET-MAD's energies favour large dipoles more than r²SCAN's do, so it probably exaggerates differences between layers. The slab's free faces can set its gap. The melt's height is fixed by an assumed volume for each oxide, which the added thickness mostly repeats.", "note": "This is one small glass. Its step scatters from glass to glass by 0.6 to 1.2 V, depending on the layer, so only the mean of many is a prediction. A state's shares are as the DFT code divides it among the atoms, and another division would give other shares.", "zero_of_the_shifts": "The blank only adds HfO₂ to HfO₂, which should shift nothing, yet its vacuum step lies 0.26 ± 0.05 V from that of the stack with no layer, for an unknown cause. So the zero of these shifts is unsure by about that much, and those from the blank were mostly more negative than the measured ones.", "threshold_shift_of_all_cells_V": {"mean": -2.036, "standard_error": 0.105, "cells": 127, "mean_from_the_stack_with_no_layer": -1.767}, "r2SCAN": {"vacuum_step_hafnia_less_silica_eV": 2.429, "slab_gap_eV": 1.269, "highest_filled_state_shares": {"O": 0.72, "Si": 0.0, "Hf": 0.06, "Pb": 0.21, "Cs": 0.01}, "lowest_empty_state_shares": {"O": 0.71, "Si": 0.25, "Hf": 0.0, "Pb": 0.0, "Cs": 0.04}, "threshold_shift_V": -3.811, "largest_force_left_eV_per_angstrom": 0.343, "dopants": {"Cs": {"effective_coordination_number": 5.8, "oxygen_bond_angstrom": 2.976, "share_of_its_oxygens_on_Si": 0.55, "share_of_its_oxygens_on_Hf": 0.48}, "Pb": {"effective_coordination_number": 4.79, "oxygen_bond_angstrom": 2.398, "share_of_its_oxygens_on_Si": 0.0, "share_of_its_oxygens_on_Hf": 1.0}}, "Si_O_Si_bridges": 48, "oxygens_on_one_Si": 1, "O_O_bonds": 0}, "structure_from_the_learned_potentials": {"cell_angstrom": [10.5, 10.5, 30.0], "elements": "O O O O O O O O Si O Si O O O Si O Si O O Si O Si O O Si Si Si O O O Si O O O Si O Si O O O Si O O O O O O O O Si Si Si Si O Si O O O O Si O O Si O Si O Si O O O Si Si Hf O O Hf Hf O O O O Hf O O O O O Hf O Hf O O O O Hf O O Hf O Hf O Hf O O O O O O Hf O O O O Hf Hf Hf O Hf O O Hf O O O Hf O Hf O O O Hf Hf O O Hf O Hf O O O Hf O Hf O Pb Cs Cs Cs O O Cs Pb O Cs O O Cs", "tags": "0010101011011011001010000001111001010101011010001010001011110011101010112121222212122121111211212112121222112222121121221121221221221121111212111111111111111", "positions_angstrom": [[5.346, 7.885, 5.388], [6.791, 5.822, 5.789], [6.521, 10.033, 10.299], [0.037, 2.566, 6.604], [6.631, 6.638, 11.892], [3.437, 4.273, 8.023], [8.888, 5.406, 12.082], [1.665, 0.792, 5.636], [3.75, 9.029, 11.094], [7.179, 1.992, 10.207], [1.586, 2.216, 6.398], [7.335, 4.995, 9.881], [0.311, 9.032, 10.658], [2.336, 8.826, 7.134], [7.512, 0.529, 9.476], [1.747, 3.421, 9.846], [7.77, 0.373, 6.237], [4.191, 5.452, 5.765], [6.806, 3.85, 12.115], [1.474, 7.513, 7.611], [5.214, 1.854, 12.082], [8.383, 5.905, 6.058], [7.542, 0.557, 7.832], [5.347, 9.317, 7.585], [9.937, 8.491, 5.848], [5.214, 8.133, 8.699], [2.143, 9.734, 5.773], [0.39, 3.795, 11.953], [5.051, 8.65, 11.952], [3.916, 8.505, 9.579], [10.156, 10.461, 11.052], [5.153, 6.782, 7.784], [8.458, 3.424, 7.924], [2.694, 2.437, 12.03], [2.932, 2.97, 8.838], [3.414, 0.095, 11.175], [5.375, 6.476, 6.187], [7.603, 8.996, 12.366], [8.534, 5.994, 7.683], [2.507, 8.132, 11.627], [9.028, 3.075, 6.426], [7.555, 1.262, 12.802], [9.893, 4.883, 9.694], [8.937, 9.77, 5.938], [0.674, 6.416, 11.483], [9.098, 7.178, 5.312], [3.725, 9.862, 5.332], [1.899, 6.135, 6.831], [9.021, 0.177, 9.953], [8.52, 4.809, 8.794], [6.543, 8.49, 11.216], [2.922, 4.879, 6.592], [5.168, 9.394, 5.956], [10.449, 7.977, 7.303], [8.2, 10.282, 13.238], [0.84, 8.941, 5.069], [6.396, 7.733, 9.738], [0.651, 1.243, 10.938], [6.656, 0.937, 16.829], [1.291, 2.678, 11.22], [6.382, 10.398, 5.523], [2.355, 1.893, 7.785], [1.225, 7.726, 10.694], [4.081, 2.307, 9.775], [6.773, 2.233, 11.762], [8.192, 1.866, 5.729], [3.884, 1.626, 11.243], [2.261, 3.598, 5.8], [1.609, 7.226, 9.211], [8.988, 4.465, 5.574], [10.232, 5.117, 11.251], [7.373, 5.283, 11.49], [3.952, 2.438, 24.506], [9.218, 4.163, 21.234], [2.663, 4.191, 24.876], [5.055, 8.039, 18.036], [1.286, 4.19, 23.406], [0.164, 9.44, 23.109], [7.944, 5.933, 22.915], [7.938, 9.435, 22.914], [4.916, 5.989, 18.511], [3.948, 9.438, 24.506], [8.16, 9.966, 14.782], [5.417, 5.939, 23.108], [5.103, 7.688, 24.927], [4.374, 10.053, 17.614], [2.69, 9.438, 22.923], [5.637, 4.14, 19.173], [1.492, 4.02, 21.351], [0.233, 4.273, 19.88], [9.231, 0.708, 20.797], [7.908, 7.687, 24.867], [7.082, 7.657, 21.168], [9.541, 2.684, 19.217], [1.286, 7.691, 23.408], [3.708, 7.686, 16.639], [2.658, 0.688, 24.877], [2.785, 9.582, 20.702], [1.557, 7.926, 21.106], [3.954, 5.938, 24.504], [1.5, 0.696, 21.26], [6.537, 4.189, 23.401], [4.768, 2.796, 17.85], [10.349, 7.691, 24.931], [5.104, 4.188, 24.928], [2.66, 7.691, 24.879], [4.09, 3.806, 20.407], [6.791, 2.382, 19.287], [9.197, 9.438, 24.498], [2.694, 5.942, 22.922], [0.166, 2.44, 23.11], [5.413, 9.44, 23.111], [6.634, 4.213, 21.24], [9.199, 2.439, 24.499], [5.38, 0.994, 18.606], [0.066, 0.811, 19.321], [5.1, 0.689, 24.93], [2.763, 2.398, 20.766], [7.907, 0.691, 24.863], [10.347, 0.689, 24.927], [7.819, 9.96, 17.096], [9.583, 0.3, 17.638], [7.91, 4.191, 24.876], [1.567, 9.711, 19.047], [6.53, 0.69, 23.398], [7.941, 2.447, 22.915], [7.859, 9.546, 20.738], [0.169, 5.941, 23.114], [10.351, 4.187, 24.929], [1.486, 2.454, 19.201], [1.284, 0.69, 23.406], [9.198, 5.937, 24.501], [9.457, 8.88, 19.719], [0.66, 7.73, 17.306], [6.533, 7.69, 23.397], [1.559, 5.731, 19.18], [0.476, 7.624, 19.279], [3.969, 0.82, 20.181], [4.162, 8.436, 19.852], [2.692, 2.436, 22.924], [7.954, 5.779, 20.72], [5.414, 2.44, 23.11], [8.084, 2.436, 20.795], [9.692, 6.135, 19.748], [2.167, 9.319, 16.803], [4.058, 5.479, 10.798], [2.752, 4.882, 16.832], [9.997, 7.504, 14.741], [6.773, 8.222, 16.895], [6.778, 0.713, 21.354], [8.33, 3.286, 16.742], [3.398, 6.121, 20.61], [9.729, 10.385, 12.613], [5.7, 6.973, 14.675], [7.384, 5.125, 18.948], [6.851, 9.896, 18.968], [4.601, 1.002, 15.047]]}, "structure_after_r2SCAN": {"cell_angstrom": [10.5, 10.5, 30.0], "elements": "O O O O O O O O Si O Si O O O Si O Si O O Si O Si O O Si Si Si O O O Si O O O Si O Si O O O Si O O O O O O O O Si Si Si Si O Si O O O O Si O O Si O Si O Si O O O Si Si Hf O O Hf Hf O O O O Hf O O O O O Hf O Hf O O O O Hf O O Hf O Hf O Hf O O O O O O Hf O O O O Hf Hf Hf O Hf O O Hf O O O Hf O Hf O O O Hf Hf O O Hf O Hf O O O Hf O Hf O Pb Cs Cs Cs O O Cs Pb O Cs O O Cs", "tags": "0010101011011011001010000001111001010101011010001010001011110011101010112121222212122121111211212112121222112222121121221121221221221121111212111111111111111", "positions_angstrom": [[5.346, 7.885, 5.388], [6.791, 5.822, 5.789], [6.461, 10.076, 10.267], [0.037, 2.566, 6.604], [6.606, 6.681, 11.863], [3.437, 4.273, 8.023], [8.834, 5.346, 12.065], [1.665, 0.792, 5.636], [3.713, 9.025, 11.052], [7.135, 2.042, 10.136], [1.586, 2.216, 6.398], [7.328, 5.032, 9.853], [0.306, 9.072, 10.564], [2.336, 8.826, 7.134], [7.477, 0.556, 9.482], [1.743, 3.439, 9.817], [7.77, 0.373, 6.237], [4.191, 5.452, 5.765], [6.688, 3.884, 12.046], [1.474, 7.513, 7.611], [5.212, 1.786, 12.021], [8.383, 5.905, 6.058], [7.542, 0.557, 7.832], [5.347, 9.317, 7.585], [9.937, 8.491, 5.848], [5.214, 8.133, 8.699], [2.143, 9.734, 5.773], [0.411, 3.816, 11.931], [5.012, 8.67, 11.904], [3.896, 8.465, 9.544], [10.135, 10.481, 11.017], [5.153, 6.782, 7.784], [8.458, 3.424, 7.924], [2.681, 2.416, 11.974], [2.932, 2.97, 8.838], [3.356, 0.086, 11.058], [5.375, 6.476, 6.187], [7.58, 9.077, 12.33], [8.534, 5.994, 7.683], [2.475, 8.129, 11.589], [9.028, 3.075, 6.426], [7.636, 1.35, 12.674], [9.885, 4.865, 9.686], [8.937, 9.77, 5.938], [0.604, 6.44, 11.44], [9.098, 7.178, 5.312], [3.725, 9.862, 5.332], [1.899, 6.135, 6.831], [8.988, 0.193, 9.924], [8.52, 4.809, 8.794], [6.526, 8.518, 11.226], [2.922, 4.879, 6.592], [5.168, 9.394, 5.956], [10.449, 7.977, 7.303], [8.211, 10.362, 13.203], [0.84, 8.941, 5.069], [6.419, 7.786, 9.715], [0.615, 1.274, 10.847], [6.34, 1.572, 16.323], [1.276, 2.68, 11.186], [6.382, 10.398, 5.523], [2.355, 1.893, 7.785], [1.178, 7.747, 10.682], [4.081, 2.303, 9.745], [6.744, 2.262, 11.709], [8.192, 1.866, 5.729], [3.872, 1.594, 11.203], [2.261, 3.598, 5.8], [1.583, 7.222, 9.197], [8.988, 4.465, 5.574], [10.194, 5.119, 11.258], [7.322, 5.308, 11.473], [3.46, 3.435, 23.889], [8.729, 5.176, 20.638], [2.171, 5.188, 24.259], [4.515, 9.054, 17.503], [0.795, 5.187, 22.79], [-0.328, 10.438, 22.493], [7.452, 6.931, 22.299], [7.447, 10.432, 22.298], [4.407, 6.938, 17.844], [3.457, 10.435, 23.89], [8.125, 10.181, 14.744], [4.926, 6.936, 22.492], [4.611, 8.686, 24.31], [3.857, 11.06, 17.084], [2.199, 10.436, 22.307], [5.19, 5.109, 18.498], [1.041, 5.037, 20.726], [-0.267, 5.313, 19.31], [8.755, 1.624, 20.084], [7.417, 8.684, 24.251], [6.595, 8.632, 20.57], [9.083, 3.724, 18.628], [0.794, 8.688, 22.791], [3.216, 8.688, 16.046], [2.166, 1.686, 24.261], [2.255, 10.587, 20.124], [0.98, 8.947, 20.514], [3.462, 6.935, 23.887], [0.992, 1.733, 20.624], [6.046, 5.187, 22.784], [4.412, 3.733, 17.173], [9.857, 8.688, 24.314], [4.613, 5.186, 24.312], [2.169, 8.688, 24.263], [3.631, 4.758, 19.714], [6.375, 3.342, 18.648], [8.705, 10.435, 23.882], [2.202, 6.939, 22.306], [-0.325, 3.438, 22.493], [4.921, 10.438, 22.494], [6.155, 5.19, 20.574], [8.707, 3.437, 23.883], [4.945, 1.896, 18.134], [-0.333, 1.907, 18.687], [4.608, 1.687, 24.314], [2.293, 3.41, 20.174], [7.415, 1.688, 24.247], [9.856, 1.687, 24.311], [7.53, 10.659, 16.831], [9.21, 1.388, 17.02], [7.418, 5.189, 24.26], [1.0, 10.685, 18.472], [6.038, 1.688, 22.782], [7.449, 3.445, 22.299], [7.355, 10.515, 20.15], [-0.322, 6.939, 22.498], [9.86, 5.185, 24.313], [1.054, 3.512, 18.562], [0.792, 1.687, 22.789], [8.707, 6.935, 23.885], [8.652, 9.782, 18.667], [0.232, 8.68, 16.746], [6.041, 8.687, 22.781], [1.028, 6.784, 18.584], [-0.042, 8.673, 18.709], [3.478, 1.793, 19.614], [3.592, 9.387, 19.307], [2.2, 3.434, 22.307], [7.438, 6.769, 20.113], [4.923, 3.438, 22.494], [7.627, 3.411, 20.188], [9.18, 7.177, 19.174], [1.61, 10.256, 16.134], [3.935, 5.439, 11.123], [2.13, 5.895, 16.313], [8.484, 7.26, 16.081], [6.301, 8.998, 16.515], [6.294, 1.705, 20.701], [7.916, 3.718, 16.064], [2.901, 7.072, 20.023], [9.735, 10.404, 12.561], [5.183, 7.257, 14.674], [6.932, 6.129, 18.267], [6.183, 10.734, 18.504], [4.057, 2.202, 14.829]]}, "run_times": ["melt and quench of 2 cells with the learned potential PET-MAD, 64 runs (157 atoms): 2,016 to 4,639 s each on 4 vCPUs (AMD EPYC, Intel Xeon).", "r²SCAN relaxation, 127 runs (157 atoms): 111 to 1,214 s each on 16 vCPUs (AMD EPYC, Intel Xeon).", "HSE06 single point, 4 runs (157 atoms): 427 to 659 s each on 16 vCPUs (AMD EPYC)."]}